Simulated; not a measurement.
{"formula": "SiO2", "space_group": "I-4", "property": "band gap", "method": {"name": "HSE06, without phonons or spin–orbit coupling, but for the values that name the coupling", "program": "dft"}, "caution": "The crystal's structure or ground state is in some doubt; see the notes after the results.", "values": {"band_gap_eV": 7.58, "gap_type": "direct", "valence_top_at": "Γ", "conduction_bottom_at": "Γ", "least_direct_gap_eV": 7.58, "band_gap_with_spin_orbit_eV": 7.58}, "measured": ["Measured on SiO2 (amorphous, fused silica): band gap 9.0 eV (298 K).", "Measured on SiO2 (P42/mnm): optical gap 8.75 eV (single crystal, 290 K, optical absorption threshold).", "Measured on SiO2 (P3221): optical gap 8.5 eV (the onset of absorption, not the exciton's peak, at 80 K, by optical absorption, on a single crystal)."], "structure": {"cell": {"a": 8.737, "c": 5.004}, "sites": [["Si", "8g", 0.1752, 0.1771, 0.017], ["O", "8g", 0.0037, 0.7964, 0.083], ["O", "8g", 0.2067, 0.7275, 0.715]], "relaxed_in": "r²SCAN", "starting_structure": "a calculated one from the Alexandria database"}, "ground_state": {"method": "r²SCAN", "program": "dft", "energy_above_hull_meV_per_atom": 12, "band_gap_eV": 6.46, "magnetic_order": "none"}, "notes_on_the_results": {"notes": ["Spin–orbit coupling doesn't change the gap in r²SCAN on this structure, and so is taken not to change HSE06's.", "The remaining notes are on the crystal's structure and ground state.", "The crystal lies 12 meV per atom above another structure of this formula, a measured one (COD 9005017) in space group P3_221."], "on_the_method": {"known_error": "In our tests on 19 crystals other than halides to which it gave over 6 eV, HSE06 missed the measured gap, mostly an edge of absorption, by 0.65 eV on average, and was usually too narrow."}}, "run_times": {"this_property": ["HSE06 single point with band energies (12 atoms, 45 k-points, bands at 5 k-points): 11 s on 16 vCPUs (AMD EPYC).", "r²SCAN+SOC single point with band energies (12 atoms, 45 k-points, with a search for the band edges over many further k-points): 14 s on 16 vCPUs (AMD EPYC).", "Together these used 6.7 vCPU-minutes.", "Of these, the runs added for a study of the band edges with spin–orbit coupling (methods run: r²SCAN+SOC) used 3.7 vCPU-minutes.", "A calculation may also rest on runs that weren't added for it."]}}